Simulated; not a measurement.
{"formula": "BaCu3Si2", "space_group": "C2/m", "property": "electric field gradients and quadrupole couplings", "method": {"name": "r²SCAN", "program": "dft", "known_error": "In our tests on 74 crystals, 83 quadrupole couplings of various elements lay typically 10% from the measured ones, and within 25% four times in five, though small ones can be far off."}, "notes": ["The gradients are for atoms at rest. Vzz is the tensor's principal value of largest size. A coupling is the size of eQVzz/h, for the isotope's tabulated quadrupole moment Q (Stone, IAEA, INDC(NDS)-0833, 2021). A site's number counts its element's sites in the structure's order."], "caution": "Some of these results are doubtful; see the notes after them.", "structure": {"cell": {"a": 16.91, "b": 4.009, "c": 6.75, "beta": 96.98}, "sites": [["Ba", "4i", 0.0898, 0, 0.2135], ["Cu", "4i", 0.1176, 0, 0.7172], ["Cu", "4i", 0.2942, 0, 0.0868], ["Cu", "4i", 0.3015, 0, 0.4428], ["Si", "4i", 0.2546, 0, 0.7493], ["Si", "4i", 0.4424, 0, 0.371]], "relaxed_in": "r²SCAN", "starting_structure": "a calculated one from the Alexandria database"}, "values": {"sites": {"Ba": {"Vzz_1e21_V_per_m2": -9.85, "asymmetry": 0.33, "isotope": "137Ba", "quadrupole_coupling_size_MHz": 56.2, "highest_NQR_line_MHz": 28.6}, "Cu1": {"Vzz_1e21_V_per_m2": 3.58, "asymmetry": 0.34, "Vzz_axis": "along c", "isotope": "63Cu", "quadrupole_coupling_size_MHz": 19.0, "highest_NQR_line_MHz": 9.69}, "Cu2": {"Vzz_1e21_V_per_m2": -3.66, "asymmetry": 0.8, "Vzz_axis": "along c (towards a neighbouring Cu)", "isotope": "63Cu", "quadrupole_coupling_size_MHz": 19.5, "highest_NQR_line_MHz": 10.7}, "Cu3": {"Vzz_1e21_V_per_m2": -2.3, "asymmetry": 0.39, "Vzz_axis": "along c (towards a neighbouring Cu)", "isotope": "63Cu", "quadrupole_coupling_size_MHz": 12.2, "highest_NQR_line_MHz": 6.26}, "Si1": {"Vzz_1e21_V_per_m2": 2.18, "asymmetry": 0.57}, "Si2": {"Vzz_1e21_V_per_m2": -2.58, "asymmetry": 0.81}}}, "ground_state": {"method": "r²SCAN", "program": "dft", "energy_above_hull_meV_per_atom": 66, "magnetic_order": "none"}, "notes_on_the_results": {"notes": ["By Löwdin's projections, Cu1's d orbitals hold 9.70 electrons, and dxy + dx²−y² − (dxz + dyz)/2 − dz² is −0.11, with z along the axis of Vzz; Cu2's d orbitals hold 9.72 electrons, and dxy + dx²−y² − (dxz + dyz)/2 − dz² is +0.05, with z along the axis of Vzz; Cu3's d orbitals hold 9.70 electrons, and dxy + dx²−y² − (dxz + dyz)/2 − dz² is +0.04, with z along the axis of Vzz. These counts move charge from anions to cations, so they compare only between sites with like neighbours, and to about 0.03 electron. A positive imbalance makes Vzz more positive, but uneven p orbitals, which aren't counted, often outweigh it.", "At Ba, Si1 and Si2, a coarser mesh of k-points may change the gradient by up to a quarter, or by 0.04 × 10²¹ V/m² where it is small.", "Where the asymmetry is near 1, Vzz's sign and axis say little."]}, "run_times": {"this_property": ["r²SCAN single point with electric field gradients, 2 runs (12 atoms): 16 s (450 k-points) and 26 s (864 k-points) on 16 vCPUs (Intel Xeon).", "r²SCAN single point (12 atoms, 450 k-points): 36 s on 16 vCPUs (Intel Xeon).", "Together these used 21 vCPU-minutes."]}}